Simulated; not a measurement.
{"formula": "Cs6Mn3Cl14", "space_group": "P3", "property": "effective masses", "method": {"name": "r²SCAN+U+rVV10 without spin–orbit coupling or phonons, as the bare bands' conductivity masses, averaged over each edge's carriers at 300 K", "program": "The DFT code and BoltzTraP2 26.3.1"}, "notes": ["A carrier's mass is the harmonic mean over directions.", "The distance to the next band is the least at one k-point, among the states within 0.1 eV of the edge.", "A density-of-states mass is that of one band with both spins which would hold as many carriers.", "The moments are held in their order, which a real crystal may have lost at 300 K. Another order, even of nearly the same energy, can halve or double a heavy mass.", "Values are capped at 50 mₑ. A heavier mass is only rough, and the interpolation's noise can make it far too light.", "These masses can depend strongly on the U, and with the same U two codes differed by a quarter in one of our tests. Real carriers in such a crystal may hop as small polarons, which are left out.", "Coordinates of k are in the reciprocal axes of the conventional cell.", "The remaining notes are on the crystal's structure and ground state.", "In our tests on five chlorides and bromides, the gap in r²SCAN with a U was up to 1.5 eV too narrow.", "r²SCAN+U+rVV10 can choose the wrong magnetic order, or give one to a crystal that really has none."], "caution": "Some of these results are doubtful; see the notes after them.", "values": {"electron_mass_mₑ": "over 50", "electron_masses_by_direction_mₑ": {"in the ab plane": "over 50", "along c": "over 50"}, "electron_density_of_states_mass_mₑ": 18, "effective_density_of_conduction_states_at_300_K_per_cm3": 1.8e+21, "conduction_bottom_at": "near k = (0.33, 0.33, 0.49)", "distance_to_the_next_conduction_band_of_its_spin_eV": 0.0, "distance_to_the_conduction_bottom_of_the_other_spin_eV": 1.76, "hole_mass_mₑ": 30, "hole_masses_by_direction_mₑ": {"in the ab plane": 44, "along c": 18}, "hole_density_of_states_mass_mₑ": 11, "effective_density_of_valence_states_at_300_K_per_cm3": 9.7e+20, "valence_top_at": "L", "distance_to_the_next_valence_band_of_its_spin_eV": 0.0, "distance_to_the_valence_top_of_the_other_spin_eV": 0.86}, "structure": {"cell": {"a": 12.214, "c": 6.226}, "sites": [["Cs", "3d", 0.0421, 0.4642, 0], ["Cs", "3d", 0.2904, 0.2086, 0.474], ["Mn", "1a", 0, 0, 0.0313], ["Mn", "1b", "1/3", "2/3", 0.5552], ["Mn", "1c", "2/3", "1/3", 0.7348], ["Cl", "1a", 0, 0, 0.6533], ["Cl", "1b", "1/3", "2/3", 0.1764], ["Cl", "3d", 0.0586, 0.2065, 0.1479], ["Cl", "3d", 0.1896, 0.7316, 0.6678], ["Cl", "3d", 0.4908, 0.2728, 0.9465], ["Cl", "3d", 0.5497, 0.1577, 0.5233]], "relaxed_in": "r²SCAN+U+rVV10 (U = 1.7 eV on Mn)", "starting_structure": "a calculated one from the Alexandria database"}, "ground_state": {"method": "r²SCAN+U+rVV10", "program": "dft", "energy_above_hull_meV_per_atom": 73, "magnetic_order": "ferromagnetic", "kind_of_order_is_decided_in_this_method": false}, "notes_on_the_results": {"notes": ["Electrons, whose edge lies at a point near k = (0.33, 0.33, 0.49): 880 mₑ in the ab plane and 610 along c, with a harmonic mean of 770. Their density-of-states mass, that of one band with both spins which would hold as many carriers as all their valleys do, is 17.6 mₑ. At the edge's own wavevector, the next band of its spin lies 0.01 eV higher. Among the states within 0.1 eV of the edge, that vertical distance falls to zero. The other spin's edge lies about 1.76 eV higher.", "The valence band comes within 0.02 eV of its top at a point near k = (0.33, 0.33, 0.49) too.", "The gap of these bands, 0.39 eV, is well under HSE06's, 1.25, but HSE06 can overstate the gaps of such compounds, so either may be the nearer.", "The real crystal may be a metal, without these band edges.", "The interpolation failed our checks on a uniform k-mesh of 81 points, so these masses are from one of 250, with any finer points near the band edges.", "The remaining notes are on the crystal's structure and ground state.", "The crystal's relaxation moved far from the starting structure.", "The magnetic order is undecided, since the lowest states are too close to rank with confidence."], "on_the_method": {"known_error": "We have no test on magnets or on bands as narrow as its electrons' and holes', whose masses depend strongly on the functional and the U, and whose real carriers often hop as small polarons."}}, "run_times": {"this_property": ["r²SCAN+U+rVV10 single point with band energies, 11 runs (23 atoms, 54 k-points, spin-polarised): from 21 s (bands at 1 k-point) to 3.3 min (bands at 320 k-points) on 16 vCPUs (AMD EPYC), summing to 21 min.", "BoltzTraP2, band interpolation and Boltzmann transport, 2 runs (23 atoms, 8 bands): 2 s (66 irreducible k-points) and 5 s (426 irreducible k-points) on 4 vCPUs (AMD EPYC).", "Together these used 5.6 vCPU-hours."]}}